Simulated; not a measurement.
{"formula": "WO3", "space_group": "P2_1/c", "property": "point defect", "of": {"defect": "F on O's site", "site": ["O", "4e", 0.0395, 0.5372, 0.2827]}, "method": {"name": "r²SCAN supercell at one k-point, searched from several starting structures in PBEsol, relaxed in VASP, given its energies by single points in our DFT code, corrected for its size, and set against HSE06's band edges, with VASP's changes of energy in a larger supercell of 160 atoms", "program": "VASP 6.6.1 for the supercells' structures, with our DFT code for their energies, our DFT code for the band edges and the permittivity, and pydefect 0.10.1 for the correction", "known_error": "Twenty donors' levels were 0.15 eV from measured ones on average, but the seven deeper than 0.1 eV were 0.4 off and the worst 1.4; formation energies were 0.5 eV off for Schottky and Frenkel pairs, nearly all in halides, and a like calculation of neutral oxygen vacancies was 0.8 eV off; those tests had no larger supercell. All those tests but the oxygen vacancies' had VASP's energies for the supercells, and not our DFT code's. The cells weren't relaxed again in our DFT code, which would usually change the energies only slightly."}, "notes": ["Only the nearest neighbours are listed, so longer bonds may be left out. An element's sites are numbered in the order in which the structure lists them. In such a compound of W, HSE06's gap may be too wide as well as too narrow, and the levels' depths err with it. The edges' error also passes into the formation energies of charged states, and of those with a shallow or localised carrier.", "The remaining notes are on the crystal's structure and ground state.", "The gap in r²SCAN is typically 20 to 30% too narrow, by our tests."], "values": {"host_band_gap_eV": 3.09, "stable_charges": [1, 0], "further_charges_may_be_stable": true, "transition_levels": [{"charges": "+1/0", "above_valence_band_eV": 3.07, "below_conduction_band_eV": 0.02, "kind": "shallow donor"}], "formation_energy_with_fermi_level_at_valence_band_top_eV": {"+1": -3.04, "0": 0.03}, "formation_energy_with_fermi_level_in_mid_gap_eV": -1.5, "growth_for_these_energies": {"favours_the_defect": "most", "chemical_potentials_from_elements_at_0_K_eV": {"F": -3.07, "O": -2.3}, "in_equilibrium_with": ["solid W₉O₂₆ (structure by analogy)", "solid WO₂F₂ from the Materials Project"]}}, "structure": {"cell": {"a": 5.285, "b": 5.193, "c": 7.742, "beta": 91.37}, "sites": [["W", "4e", 0.2458, 0.2351, 0.2139], ["O", "4e", 0.0395, 0.5372, 0.2827], ["O", "4e", 0.2482, 0.1849, 0.4941], ["O", "4e", 0.4687, 0.5315, 0.7173]], "relaxed_in": "r²SCAN", "starting_structure": "a calculated one from the Materials Project"}, "ground_state": {"method": "r²SCAN", "program": "our DFT code", "energy_above_hull_meV_per_atom": 0, "magnetic_order": "none"}, "notes_on_the_results": {"notes": ["Charges from +1 to −1 were calculated, in a supercell of 64 atoms whose images lie 10.4 Å apart. There, at one mean-value k-point, away from Γ, VASP relaxed 25 defect structures with PBEsol, and then, with r²SCAN, the best at each charge that the defect held. A relaxation stops, often at its first step in the second functional, once it is predicted to gain under 4 meV more in the first or 8 meV in the second, and that gain is counted. One that runs out of steps may have up to 50 meV left. The size correction (after Kumagai and Oba) uses a static permittivity of 10 to 60 by axis. Each of three sites of O had its own search through the charges. The numbers here are for the site O1, on which the defect costs least in r²SCAN, to within 0.05 eV, at a charge of +1.", "Aligned by the mean electrostatic potential, HSE06's valence-band top lies 0.68 eV below r²SCAN's, and its conduction-band bottom 0.28 eV above r²SCAN's, whose gap is 2.12 eV with the supercell's settings. These values leave out spin–orbit coupling, which narrows the ground state's gap by 0.02 eV. Unless it is said below, a deep level stays put while those edges move, so its depth changes by that edge's shift.", "The formation energies and levels are from single points in our DFT code with r²SCAN, at the same k-point, on the structures that VASP relaxed: the perfect cell's and the defect's at a charge of +1. The elements' energies are our DFT code's too, as the chemical potentials are. The structures, the spins, the orbitals that decide which states count, the band masses and the changes in the larger supercell are VASP's. So are r²SCAN's own gap and band edges above. Any other structure's energy is VASP's, plus the two codes' difference at the nearest of those charges.", "With r²SCAN, VASP also relaxed the states that are stable or nearly so in a larger supercell, of 160 atoms whose images lie 13.9 Å apart, and corrected them likewise. That changed their energies by −0.10 eV at +1. The results include those changes, while the structures and any other state's energy are the first cell's. Counting from the valence-band top, the first cell alone gave (+1/0) shallow, about 0.016 eV from the conduction-band bottom by a hydrogen-like model.", "The level (+1/0) is shallow: no deeper state of its electron was found by a search that began in PBEsol, and a hydrogen-like model with a calculated band mass of 0.94 free-electron masses binds it by roughly 0.016 eV.", "At a charge of +1, it has 2 W at 2.04 to 2.10 Å, where O had 2 W at 1.83 to 1.99 Å.", "At a charge of −1 each of the search's usual starting structures that settled in PBEsol, on this site and two others, left the extra electrons in its conduction band, which lies too low, or just below it, in an orbital that reaches far from the defect. In the perfect supercell, the best of nine other k-points puts the lowest empty level 0.32 eV higher than the usual one does. So twelve distorted starting structures were relaxed again at that k-point, whose total energies can't be set against the usual one's. None on this site gave a settled structure with those electrons localised below the usual k-point's conduction band. A DX centre isn't ruled out.", "The levels on the other sites are only for information, and are from r²SCAN's energies in the first supercell, counted from HSE06's valence-band top. On O2 it costs 0.08 eV more in mid-gap, and has (+1/0) shallow, about 0.016 eV from the conduction-band bottom by a hydrogen-like model. On O3 it costs 0.07 eV more in mid-gap, and has (+1/0) shallow, about 0.016 eV from the conduction-band bottom by a hydrogen-like model.", "F₂ and O₂ are taken as no richer than at 1000 K and 1 bar, and all else is at 0 K. With the Fermi level less than 3.04 eV above the valence-band top its energy is below zero, so it would form until it had pushed the Fermi level back."]}, "run_times": {"this_property": ["Our DFT code, r²SCAN single point, 3 runs: from 5 s (16 atoms, 48 k-points) to 55 s (64 atoms, 1 k-point) on 4 vCPUs, summing to 83 s.", "Our DFT code, HSE06 single point with band energies (16 atoms, 48 k-points, bands at 4 k-points): 72 s on 16 vCPUs (Intel Xeon).", "Our DFT code, r²SCAN single point with band energies (16 atoms, 96 k-points, bands at 4 k-points): 7 s on 4 vCPUs (AMD EPYC).", "Our DFT code, r²SCAN DFPT Γ-point phonons, permittivity and Born charges with their ground state (16 atoms, 72 k-points, further k-points of its own for the field's response): 84 s on 16 vCPUs (Intel Xeon).", "pydefect, finite-size charge corrections, 28 runs: 2 to 3 s each on 4 vCPUs (AMD EPYC), summing to 63 s.", "Its runs, timed or not, include those on the perfect crystal, and any on an element, but not those behind its hull of competing phases."]}}